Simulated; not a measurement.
{"formula": "Ag4Te2SeS5", "space_group": "Amm2", "property": "optical response and colour of a metal", "method": {"name": "r²SCAN+rVV10", "program": "dft", "known_error": "In our tests on 21 metals, its reflectance near 633 nm missed the measured one by 4 percentage points in the median, but by 19 to 28 in copper, TiN and AuAl₂, and in an earlier test by 38 in VN."}, "notes": ["The spectrum is that of independent particles, without local fields or spin–orbit coupling. The free electrons' damping isn't calculated, but taken as 0.1 eV. The transitions between bands are smeared by 0.1 eV, and their lifetimes, which would smooth peaks and dips, are left out.", "A reflectance is a flat surface's at normal incidence, and the colour is that of its mirror reflection in daylight. They and ε are means over polarisations. The film is free-standing and has that mean ε, and the sunlight is AM1.5G. The sphere is far smaller than the wavelength, and a value for a range is a mean over photon energy. The dip is the lowest clear local minimum from 390 to 750 nm, and its place is only rough.", "r²SCAN+rVV10 puts the filled d bands of Ag too high, so any transitions from them begin too low, in a true metal by some tenths of an eV. Local fields would change ε most for light polarised perpendicular to its layers.", "The lowest plasmon is taken as the first energy at which ε₁ rises through zero with an ε₂ under 2, or under 5 if that zero is sharp. The strongest peak of energy loss can lie far higher. Over 8 eV ε₁ often grazes zero, so the plasmon can be many eV wide, and another zero could have counted. Its energy hasn't been tested against measurement."], "caution": "The crystal's structure or ground state is in some doubt; see the notes after the results.", "values": {"unscreened_plasma_energy_of_free_electrons_eV": 1.32, "least_unscreened_plasma_energy_over_polarisations_eV": 0.7, "polarisation_of_plasmon_and_onset": "along a", "lowest_plasmon_eV": 16.46, "interband_onset_eV": null, "reflectance_percent": {"450 nm": 37, "550 nm": 32, "633 nm": 34, "650 nm": 35}, "permittivity_at_633_nm": {"ε1": 6.7, "ε2": 9.8}, "dip_in_reflectance": {"wavelength_nm": 580, "reflectance_percent": 31}, "interband_ε2": {"0.5 eV": 6.5, "0.75 eV": 2.7, "1 eV": 2.2, "1.25 eV": 6.7, "1.5 eV": 9.9, "2 eV": 9.3, "3 eV": 6.0, "5 eV": 5.1}, "colour_CIELAB": {"L*": 64, "a*": 0, "b*": -4, "C*": 4}, "sunlight_absorbed_by_an_opaque_piece_percent": 65, "daylight_through_a_10_nm_film_percent": 44, "width_of_hyperbolic_range_eV": 0.04, "absorption_of_a_small_sphere_in_water_um2_per_um3": {"400 to 700 nm": 12, "700 to 1350 nm": 4.0}, "mean_interband_ε2_from_800_to_2500_nm": 5.4}, "structure": {"cell": {"a": 7.75, "b": 17.143, "c": 4.435}, "sites": [["Ag", "4c", 0.2828, 0, 0], ["Ag", "4d", 0, 0.1099, 0.3215], ["Te", "4e", 0.5, 0.1581, 0.3981], ["Se", "2a", 0, 0, 0.7021], ["S", "2b", 0.5, 0, 0.4476], ["S", "8f", 0.2687, 0.1499, 0.0469]], "relaxed_in": "r²SCAN+rVV10", "starting_structure": "a calculated one from the Alexandria database"}, "ground_state": {"method": "r²SCAN+rVV10", "program": "dft", "energy_above_hull_meV_per_atom": 85, "magnetic_order": "none"}, "notes_on_the_results": {"notes": ["The free electrons' plasma energy is 1.32 eV (2.0 along a, 0.7 along b and 0.8 along c). The plasmon is given for light polarised along a, where the crystal conducts best. That polarisation's ε₁ first rises through zero at 0.84 eV, but with an ε₂ of 5.2 that is too damped to count as a plasmon. The lowest zero that is sharp, or has little loss, is the plasmon at 16.46 eV.", "Up to 8 eV, the mean ε₂ of the transitions between bands has local peaks of 11 at 1.8 eV and 8.4 at 3.8 eV. For light polarised along a, the ε₂ of the transitions between bands is already over 1 at 0.3 eV, the lowest energy that is looked at, so no onset is given. A clear window, in which it stays under 1 just above the plasmon, is looked for only where the plasmon lies under 5 eV.", "At 633 nm, by axis, ε is 4.6 + 5.4i along a, 8.6 + 18i along b and 6.7 + 6.5i along c. Depending on the polarisation, it reflects 25% along a, 47% along b and 29% along c, a contrast of 22 points.", "The absorption of a small sphere of it in water has no strong, clear peak between 0.5 and 5 eV, but rises to 43 μm² per μm³ by 5 eV. The sphere's plasmon needs ε₁ near −3.5 and a small ε₂.", "From 2.71 eV to 3.45 eV, ε₁ is negative for one polarisation and positive for another, and that is the widest of several such stretches. But to count as hyperbolic it has to be larger in size than ε₂ in both, and no such range is 0.05 eV wide. Within that stretch it comes nearest at 3.04 eV, where ε is 7.5 + 4.2i along a, −4.6 + 7.9i along b and 6.8 + 4.8i along c.", "The remaining notes are on the crystal's structure and ground state.", "The crystal's relaxation moved far from the starting structure."]}, "run_times": {"this_property": ["r²SCAN+rVV10 single point with independent-particle optics (12 atoms, 240 k-points, 120-point k-mesh for the optics, 160 bands, k·p interpolation between the k-points): 47 s on 16 vCPUs (AMD EPYC)."]}}